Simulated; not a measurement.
{"series": "CH3C(CH3)NH* → CH3C(CH3)N* + H*, on the clean faces of conductors", "what_changes": "the face", "about": "These values are gathered from the members' own records, and the series may have further members that aren't given here. A pair of members is compared in the methods that have both. The methods disagree on it if two put it in opposite orders, each by more than any stated margin, and it's otherwise too close to tell if one is within that margin. Signs are counted likewise. A percentage is null where the mean size is within the margin. Agreement between methods doesn't show that they're right.", "quantities": [{"quantity": "the reaction's energy, in eV", "methods_and_checks": ["Plane-wave PAW DFT. rev-vdW-DF2 made the structures and vibrations, from starts that learned potentials proposed, and r²SCAN+rVV10, optB88-vdW and RPBE are single points on those structures. optB88-vdW is close kin to rev-vdW-DF2, so their agreement shows little, and RPBE has no dispersion, so it binds large fragments too weakly. A star marks what is adsorbed. Each fragment is alone in its cell on a clean face, where a film that grows is crowded and rough. Energies are electronic, with no zero-point energy unless they say so. Against 9 binding energies of H, O and small molecules on Ru, Rh and Ir, derived from measurements, the mean absolute error was 0.33 eV (29% of the mean size) in rev-vdW-DF2, 0.49 (43%) in r²SCAN+rVV10, 0.33 (29%) in optB88-vdW and 0.29 (25%) in RPBE. In rev-vdW-DF2, all of them were too strong. RPBE's error is mostly that of NH₃ and two alkanes, which it binds too weakly or not at all. In rev-vdW-DF2, 7 differences between them of over 0.2 eV (0.61 on average) were 25% off, and 100% had the right sign. So rev-vdW-DF2 missed our pass mark (0.2 eV and 25%, with differences under 50% off and 85% right in sign). Trends between faces are barely tested. No measured case had a halogen, a precursor or a large ligand, or was on Mo or a compound."], "members": [{"member": "Al₃Ta(110)", "rev-vdW-DF2": -0.17, "r²SCAN+rVV10": -0.12, "optB88-vdW": -0.25, "RPBE": -0.08}, {"member": "CoSi(100)", "rev-vdW-DF2": 0.15, "r²SCAN+rVV10": 0.2, "optB88-vdW": 0.09, "RPBE": -0.08}, {"member": "Mo(110)", "rev-vdW-DF2": -1.07, "r²SCAN+rVV10": -1.14, "optB88-vdW": -1.06, "RPBE": -1.1}, {"member": "Mo(111)", "rev-vdW-DF2": -0.42, "r²SCAN+rVV10": -0.42, "optB88-vdW": -0.41, "RPBE": -0.35}, {"member": "Mo(321)", "rev-vdW-DF2": -0.74, "r²SCAN+rVV10": -0.8, "optB88-vdW": -0.72, "RPBE": -0.47}, {"member": "Mo₃Si(110)", "rev-vdW-DF2": 0.02, "r²SCAN+rVV10": -0.01, "optB88-vdW": 0.03, "RPBE": -0.12}, {"member": "NiAl(100)", "rev-vdW-DF2": -0.13, "r²SCAN+rVV10": -0.09, "optB88-vdW": -0.2, "RPBE": -0.37}, {"member": "Ni₂Al₃(10-11)", "rev-vdW-DF2": -0.1, "r²SCAN+rVV10": -0.18, "optB88-vdW": -0.16, "RPBE": 0.01}, {"member": "TaSi₂(10-12)", "rev-vdW-DF2": -0.29, "r²SCAN+rVV10": -0.4, "optB88-vdW": -0.29, "RPBE": -0.51}, {"member": "TiN(100)", "rev-vdW-DF2": 0.71, "r²SCAN+rVV10": 0.53, "optB88-vdW": 0.59, "RPBE": 0.49}, {"member": "W(110)", "rev-vdW-DF2": -1.04, "r²SCAN+rVV10": -1.19, "optB88-vdW": -1.0, "RPBE": -1.08}, {"member": "hexagonal MoSi₂(10-11)", "rev-vdW-DF2": -0.15, "r²SCAN+rVV10": -0.2, "optB88-vdW": -0.19, "RPBE": -0.32}, {"member": "ε-TaN(10-11)", "rev-vdW-DF2": -0.38, "r²SCAN+rVV10": -0.3, "optB88-vdW": -0.46, "RPBE": -0.64}], "agreement": {"margin": 0.05, "all methods but RPBE": {"on_each_member's_sign": {"agree": 12, "disagree": 0, "too_close_to_tell": 1}, "on_each_pair's_order": {"agree": 67, "disagree": 3, "too_close_to_tell": 8}}, "all methods": {"on_each_member's_sign": {"agree": 10, "disagree": 1, "too_close_to_tell": 2}, "on_each_pair's_order": {"agree": 58, "disagree": 9, "too_close_to_tell": 11}}, "r²SCAN+rVV10 against rev-vdW-DF2": {"on_each_member's_sign": {"agree": 12, "disagree": 0, "too_close_to_tell": 1}, "on_each_pair's_order": {"agree": 68, "disagree": 2, "too_close_to_tell": 8}, "mean_difference": -0.0392, "mean_absolute_difference_as_percent_of_the_mean_size": 17.7, "mean_absolute_difference_in_changes_between_members_as_percent_of_their_mean_size": 17.5}, "optB88-vdW against rev-vdW-DF2": {"on_each_member's_sign": {"agree": 12, "disagree": 0, "too_close_to_tell": 1}, "on_each_pair's_order": {"agree": 70, "disagree": 0, "too_close_to_tell": 8}, "mean_difference": -0.0323, "mean_absolute_difference_as_percent_of_the_mean_size": 11.2, "mean_absolute_difference_in_changes_between_members_as_percent_of_their_mean_size": 10.6}, "RPBE against rev-vdW-DF2": {"on_each_member's_sign": {"agree": 10, "disagree": 1, "too_close_to_tell": 2}, "on_each_pair's_order": {"agree": 61, "disagree": 4, "too_close_to_tell": 13}, "mean_difference": -0.0777, "mean_absolute_difference_as_percent_of_the_mean_size": 38.9, "mean_absolute_difference_in_changes_between_members_as_percent_of_their_mean_size": 35.7}}}, {"quantity": "the barrier, as the rise from the reactants to the highest of them, the top and the products, in eV", "methods_and_checks": ["Plane-wave PAW DFT. rev-vdW-DF2 made the structures and vibrations, from starts that learned potentials proposed, and r²SCAN+rVV10, optB88-vdW and RPBE are single points on those structures. optB88-vdW is close kin to rev-vdW-DF2, so their agreement shows little, and RPBE has no dispersion, so it binds large fragments too weakly. A star marks what is adsorbed. Each fragment is alone in its cell on a clean face, where a film that grows is crowded and rough. Energies are electronic, with no zero-point energy unless they say so. Against 15 barriers of small molecules on Ru, Rh, Ir and NiAl, derived from measurements (three are those of functionals that match molecular beams, one of them RPBE), the mean absolute error was 0.41 eV (46% of the mean size) in rev-vdW-DF2, 0.50 (55%) in r²SCAN+rVV10, 0.35 (39%) in optB88-vdW and 0.16 (18%) in RPBE. On average rev-vdW-DF2 put the 7 from the gas 0.56 eV (77%) too low, the 5 splittings on the surface 0.29 eV (31%) too low and the 3 recombinations 0.28 eV (22%) too high. In rev-vdW-DF2, 29 differences between them of over 0.2 eV (0.87 on average) were 58% off, and 86% had the right sign. So rev-vdW-DF2 missed our pass mark (0.2 eV and 25%, with differences under 50% off and 85% right in sign). RPBE met it. Trends between faces are barely tested. No measured case had a halogen, a precursor or a large ligand, or was on Mo or a silicide."], "members": [{"member": "Al₃Ta(110)", "note": "The top has a force of 0.87 eV/Å in the run that gave its energy. The top had the program's warning on its electronic state: unconfirmed state. The minimum just after the top lies 0.31 eV below the products apart, so the way back from there is that much higher.", "rev-vdW-DF2": 1.14, "r²SCAN+rVV10": 1.09, "optB88-vdW": 1.14, "RPBE": 1.22}, {"member": "CoSi(100)", "rev-vdW-DF2": 1.1, "r²SCAN+rVV10": 1.19, "optB88-vdW": 1.1, "RPBE": 1.01}, {"member": "Mo(110)", "rev-vdW-DF2": 0.57, "r²SCAN+rVV10": 0.63, "optB88-vdW": 0.6, "RPBE": 0.55}, {"member": "Mo(111)", "rev-vdW-DF2": 0.98, "r²SCAN+rVV10": 1.07, "optB88-vdW": 1.05, "RPBE": 0.99}, {"member": "Mo(321)", "rev-vdW-DF2": 0.82, "r²SCAN+rVV10": 0.88, "optB88-vdW": 0.91, "RPBE": 1.1}, {"member": "Mo₃Si(110)", "rev-vdW-DF2": 1.15, "r²SCAN+rVV10": 1.18, "optB88-vdW": 1.2, "RPBE": 1.01}, {"member": "NiAl(100)", "rev-vdW-DF2": 1.47, "r²SCAN+rVV10": 1.59, "optB88-vdW": 1.51, "RPBE": 1.3}, {"member": "Ni₂Al₃(10-11)", "note": "The top moves an atom of the slab by 0.82 Å, so it doesn't simply lie on the face as that was cut.", "rev-vdW-DF2": 1.54, "r²SCAN+rVV10": 1.64, "optB88-vdW": 1.55, "RPBE": 1.62}, {"member": "TaSi₂(10-12)", "note": "The top moves an atom of the slab by 1.18 Å, so it doesn't simply lie on the face as that was cut.", "rev-vdW-DF2": 0.96, "r²SCAN+rVV10": 1.02, "optB88-vdW": 0.99, "RPBE": 1.12}, {"member": "TiN(100)", "rev-vdW-DF2": 1.11, "r²SCAN+rVV10": 1.11, "optB88-vdW": 1.14, "RPBE": 1.05}, {"member": "W(110)", "rev-vdW-DF2": 0.61, "r²SCAN+rVV10": 0.63, "optB88-vdW": 0.67, "RPBE": 0.63}, {"member": "hexagonal MoSi₂(10-11)", "rev-vdW-DF2": 1.13, "r²SCAN+rVV10": 1.17, "optB88-vdW": 1.16, "RPBE": 0.97}, {"member": "ε-TaN(10-11)", "rev-vdW-DF2": 1.47, "r²SCAN+rVV10": 1.62, "optB88-vdW": 1.43, "RPBE": 1.16}], "agreement": {"margin": 0.05, "all methods but RPBE": {"on_each_member's_sign": {"agree": 13, "disagree": 0}, "on_each_pair's_order": {"agree": 60, "disagree": 0, "too_close_to_tell": 18}}, "all methods": {"on_each_member's_sign": {"agree": 13, "disagree": 0}, "on_each_pair's_order": {"agree": 46, "disagree": 14, "too_close_to_tell": 18}}, "r²SCAN+rVV10 against rev-vdW-DF2": {"on_each_member's_sign": {"agree": 13, "disagree": 0}, "on_each_pair's_order": {"agree": 61, "disagree": 0, "too_close_to_tell": 17}, "mean_difference": 0.0592, "mean_absolute_difference_as_percent_of_the_mean_size": 6.2, "mean_absolute_difference_in_changes_between_members_as_percent_of_their_mean_size": 17.6}, "optB88-vdW against rev-vdW-DF2": {"on_each_member's_sign": {"agree": 13, "disagree": 0}, "on_each_pair's_order": {"agree": 63, "disagree": 0, "too_close_to_tell": 15}, "mean_difference": 0.0308, "mean_absolute_difference_as_percent_of_the_mean_size": 3.4, "mean_absolute_difference_in_changes_between_members_as_percent_of_their_mean_size": 11.1}, "RPBE against rev-vdW-DF2": {"on_each_member's_sign": {"agree": 13, "disagree": 0}, "on_each_pair's_order": {"agree": 50, "disagree": 9, "too_close_to_tell": 19}, "mean_difference": -0.0246, "mean_absolute_difference_as_percent_of_the_mean_size": 11.2, "mean_absolute_difference_in_changes_between_members_as_percent_of_their_mean_size": 52.1}}}]}